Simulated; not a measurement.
{"formula": "Pb(PF6)2", "space_group": "P-4m2", "property": "refractive index and optical absorption", "method": {"name": "r²SCAN+rVV10 by independent particles, moved to HSE06's gap, without excitons, local fields, phonons or spin–orbit coupling", "program": "dft", "known_error": "In our tests on 54 crystals with direct gaps over 1.2 eV, it missed the refractive index measured below the gap by 3% on average, while Abbe numbers were about a quarter too high, and absorption near the edge was often only half the measured."}, "notes": ["Local fields would lower the index and the absorption most for light polarised perpendicular to its layers. In our tests on four layered semiconductors, that index less the one within the layers was 0.2 to 0.6 too high, so a large birefringence may be half the real one, and a small one many times too small or of the wrong sign. If p, d or f levels of Pb form a band edge, spin–orbit coupling mixes them, which can shrink the spread between polarisations.", "The onsets share the error of HSE06's gap. In our tests on ten halides of Tl or Pb, HSE06 without spin–orbit coupling missed the measured gap by 0.3 eV on average, either way.", "In our tests on five halides of Tl or Pb, HSE06's gap with the coupling was 0.4 to 1.0 eV narrower than the measured one.", "The remaining notes are on the crystal's structure and ground state.", "Without spin–orbit coupling, the gap in r²SCAN+rVV10 of a halide of Tl or Pb is typically about 10% too narrow.", "With spin–orbit coupling a gap in r²SCAN+rVV10 is usually too narrow, so it needn't be nearer the real one than the gap without."], "caution": "Some of these results are doubtful; see the notes after them.", "structure": {"cell": {"a": 5.4, "c": 7.199}, "sites": [["Pb", "1a", 0, 0, 0], ["P", "2g", 0, 0.5, 0.2695], ["F", "2g", 0, 0.5, 0.0336], ["F", "2g", 0, 0.5, 0.4855], ["F", "8l", 0.2105, 0.287, 0.2571]], "relaxed_in": "r²SCAN+rVV10", "starting_structure": "a calculated one, made by putting other elements into a structure from the Materials Project or the Crystallography Open Database and relaxing it with the learned potential PET-OMat"}, "values": {"refractive_index_at_long_wavelengths": 1.45, "electronic_permittivity": 2.1, "refractive_index_at_589_nm": 1.46, "birefringence_at_long_wavelengths": 0.001, "birefringence_at_589_nm": 0.001, "abbe_number": 74, "onset_of_direct_absorption_at_1_per_μm_eV": 8.26, "onset_above_band_gap_eV": 0.16, "onset_of_direct_absorption_at_10_per_μm_eV": 8.26, "direct_absorption_at_589_nm_per_μm": 0, "efficiency_of_an_ideal_solar_cell_0.5_μm_thick_by_direct_absorption_percent": 0.0}, "ground_state": {"method": "r²SCAN+rVV10", "program": "dft", "energy_above_hull_meV_per_atom": 30, "magnetic_order": "none"}, "notes_on_the_results": {"notes": ["Every transition is moved up by 0.98 eV, which makes the least direct gap 8.26 eV, as in HSE06. The band gap in HSE06 is 8.10 eV, and without phonons nothing is absorbed between the two.", "The transition across r²SCAN+rVV10's least direct gap, at M, is allowed: its Kane energy 2|p|²/m is 6.64 eV, as a mean over polarisations (10 across c and 0.00 along c). That is summed over the 2 transitions within about 0.03 eV of the lowest.", "Some polarisation reaches 1 per μm at 8.26 eV, and at 8.52 eV all of them do, a spread of 0.26 eV. By axis, it is first reached at 8.26 eV across c and 8.52 eV along c.", "Up to 15 eV, the mean ε₂, smoothed by 0.1 eV, has peaks of 3.6 at 9.1 eV, 1.9 at 9.8 eV and 0.91 at 12.7 eV.", "Spin–orbit coupling, which is left out, narrows the least direct gap by 1.37 eV, and may move the onsets by as much."]}, "run_times": {"this_property": ["HSE06 single point (15 atoms, 32 k-points): 6 s on 16 vCPUs (AMD EPYC).", "r²SCAN+rVV10 single point with independent-particle optics (15 atoms, 72 k-points, 106 bands, k·p interpolation between the k-points): 54 s on 4 vCPUs (Intel Xeon).", "r²SCAN+rVV10 single point with independent-particle optics (15 atoms, 72 k-points, 1 k-point for the optics, 34 empty bands): 34 s on 4 vCPUs (Intel Xeon).", "Together these used 7.5 vCPU-minutes."]}}